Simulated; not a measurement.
{"formula": "Li2Ni3SbO8", "space_group": "R-3", "property": "band gap", "method": {"name": "HSE06, without phonons or spin–orbit coupling, but for the values that name the coupling", "program": "dft", "known_error": "In our tests on 44 magnetic insulators of 3d metals, HSE06 missed the measured gap, mostly an edge of absorption, by 0.7 eV on average, and was usually too wide."}, "notes": ["The least direct gap is taken within one spin.", "HSE06's band edges were sought on its k-mesh, at points where the ground state's bands lie at or near their edges, and where its own levels pointed to a narrower gap. So a place that symmetry doesn't fix is usually taken from those bands, and is only rough.", "That is with the moments along c, and is only an estimate, since a magnet's band edges may be other states in the two methods.", "Coordinates of k are in the reciprocal axes of the conventional cell.", "The remaining notes are on the crystal's structure and ground state.", "r²SCAN+U can choose the wrong magnetic order, or give one to a crystal that really has none."], "values": {"band_gap_eV": 2.3, "gap_type": "indirect", "valence_top_at": "Γ", "conduction_bottom_at": "near k = (0.65, −0.45, 0.42)", "least_direct_gap_eV": 2.59, "least_direct_gap_at": "Γ", "band_gap_with_spin_orbit_eV": 2.3, "sizes_of_the_largest_moments_within_atomic_spheres_μB": {"Ni": 0.89}}, "structure": {"cell": {"a": 5.8, "c": 14.688}, "sites": [["Li", "6c", 0, 0, 0.3718], ["Ni", "9d", 0.5, 0, 0.5], ["Sb", "3a", 0, 0, 0], ["O", "6c", 0, 0, 0.2278], ["O", "18f", 0.0263, 0.4843, 0.7512]], "relaxed_in": "r²SCAN+U (U = 2.4 eV on Ni)", "starting_structure": "a calculated one from the Alexandria database"}, "ground_state": {"method": "r²SCAN+U", "program": "dft", "energy_above_hull_meV_per_atom": 7, "band_gap_eV": 0.76, "band_gap_with_spin_orbit_eV": 0.76, "magnetic_order": "ferromagnetic"}, "notes_on_the_results": {"notes": ["Both edges belong to the majority spin.", "Spin–orbit coupling doesn't change the gap in r²SCAN+U on this structure, and so is taken not to change HSE06's."]}, "run_times": {"this_property": ["HSE06 single point with band energies (14 atoms, 4×4×4 k-mesh, bands at 2 k-points, spin-polarised): 39 s on 16 vCPUs (Intel Xeon)."]}}